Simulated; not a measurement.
{"film": "amorphous InGaZnO₄", "defect": "an oxygen vacancy", "method": "Plane-wave PAW DFT in VASP 6.6.1, with the potentials In_d, Ga_d_GW, Zn, O and H, at 450 eV, in a periodic amorphous cell of about 72 metal atoms, made self-consistent at the one k-point (¼, ¼, ¼). Each run begins with a rough one in PBEsol, which in a charged cell gives a BRMIX warning, as it starts from neutral atoms. Every run is a single point at a structure that r²SCAN relaxed in our DFT code, in a cell that a learned potential had quenched. A defect's structure is a minimum from a search about one site. It needn't be the lowest there, nor its charge the stable one. The cell has one defect for about 100 O, and a uniform background cancels any charge. Its O are matched to the perfect film's by the least movement, which also names any vacant site, and a distance from the defect is from the nearest of that site and its H. The O K edge is the absorption of X-rays by one O's 1s electron, in the dipole approximation, as the mean of three polarisations. The cell is made self-consistent, without spin, with a whole 1s electron or half of one taken from that O and from the cell, in the meta-GGA r²SCAN or LAK. With that density held, the empty levels are found at four special k-points. A line's energy is its level, plus the cost in total energy of the whole hole in the same functional, plus one constant for each method, which puts crystalline ZnO's highest peak at 537.6 eV, the median of seven published spectra, which span 1.1 eV. Lines are Gaussians, 1 eV wide at half height, and there are no vibrations or excitations of a second electron. Everything is for 528 to 548 eV. The edge is where the cross-section first reaches 0.25 Mb, the mean energy is weighted by it, and a peak is a maximum that stands out by 3% of the highest. An initial-state shift is the depth of r²SCAN's 1s level with no hole, less the mean in the perfect cell. For that, the levels of the half of the atoms that lie furthest from the defect are aligned with the perfect cell's. The O is the hydroxyl's, or at a vacancy the one within 4 Å whose level the vacancy changes most, up or down. It's compared with the O at the same site of the perfect film. A film's spectrum would be the mean over all its O. In, Ga and Zn count as bonded to O within 2.65, 2.35 and 2.5 Å, and to H within 2.45, 2.2 and 2.25, and H to O within 1.3.", "film's_making": "The film is modelled by 8 cubic, periodic and stoichiometric cells of 168 atoms, with no surface and no hydrogen of their own. A learned potential cooled each from a melt, at 10 K/ps from 1,900 to 700 K, at no pressure. r²SCAN relaxed the cells to zero pressure, though a cube keeps a shear stress of about 1 GPa, and aged them: it put a vacancy (neutral, and +2) or a proton at each O, or a hydride beside each metal atom, relaxed, undid that and relaxed again, and kept any form that was over 0.04 eV lower with no O–O or metal–metal bond. A wider search can still find lower ones. A sputtered or ALD film isn't made so, and its structure may differ.", "known_errors": "At three sites in r²SCAN with a whole hole, a 3×3×3 mesh in place of the four k-points changed the cross-section by 1% on average, and moved the edge and peaks by at most 0.1 eV, though a faint peak can come or go. No larger cell was tried, and no second code has repeated a spectrum.", "lab_check": "Six measured peaks of crystalline β-Ga₂O₃, In₂O₃ and Mg(OH)₂ were compared with our nearest ones. On the scale that we had fixed beforehand, from the highest peaks of ZnO and MgO, r²SCAN's with a whole hole were 1.0 eV off on average, or 30% of the peaks' spacing, which misses our bar of 15%. That matched different peaks of MgO, so after seeing the spectra we set the scale here on ZnO alone. On it the miss is 0.5 eV (15%) with a whole hole in either functional, which is no fresh test. Half a hole does as well on the oxides, but gives no separate first peak in the hydroxide. The heights weren't checked, and we found no measured spectrum of a film like these or of a defect.", "series": "O K edges: oxygen vacancies in amorphous InGaZnO₄", "cell": {"name": "cell 7, site 124", "atoms_with_no_defect": "In24 Ga24 Zn24 O96", "side_Å": 12.85, "film's_density_g/cm³": 5.84}, "charge": "0", "metals_about_the_vacant_site_in_the_perfect_film": "InGaZn2", "atoms_within_4_Å_of_the_defect_or_described_below,_by_their_numbers_in_this_cell,_xyz_in_Å": "the vacant site: 0.00 0.00 0.00; Ga 36: 0.87 0.96 -0.79; Zn 64: -1.01 0.90 1.09; In 16: -1.23 -1.28 -1.52; O 110: 2.50 0.36 -0.19; Zn 60: 2.02 -0.47 1.54; O 91: 1.43 -2.21 0.65; O 123: -2.08 1.96 -0.25; O 111: 0.89 1.02 -2.67; O 73: -2.95 -0.75 -0.33; O 80: 0.80 2.92 -0.63; O 89: -2.02 -0.24 2.44; O 151: 0.54 -1.84 -2.57; O 116: -1.93 0.47 -2.60; O 81: -1.17 -3.05 -0.27; Zn 65: 2.10 -2.23 -1.23; O 155: 1.98 1.39 2.34; O 133: -0.69 2.46 2.28; Zn 63: 0.95 3.02 1.50; Ga 34: 0.02 -3.35 1.07; Ga 25: -3.27 0.84 -1.25; O 154: 0.95 -0.89 3.53; In 18: -2.90 -1.99 1.34; Zn 56: -1.08 3.47 -1.17; Ga 43: 0.99 -0.44 -3.78; O 160: -1.07 -2.92 2.49; Zn 69: -0.93 -1.28 3.67", "about_this_form": ["In r²SCAN this form's highest filled level lies 0.3 to 0.7 eV under the conduction edge. "], "O": "atom 110", "is": "the most changed O within 4 Å", "neighbours_(and_how_many_O_each_metal_has)": "Ga at 1.84 Å (3 O), Zn at 1.95 Å (5 O), Zn at 1.98 Å (5 O)", "from_the_defect_Å": 2.53, "in_the_perfect_film": "Ga at 1.83 Å (4 O), Zn at 1.94 Å (5 O), Zn at 2.05 Å (6 O), In at 2.61 Å (6 O)", "moved_from_there_Å": 0.41, "initial-state_shift_in_r²SCAN_eV": -0.72, "of_which_the_change_from_the_perfect_film_eV": -0.23, "absorption_in_the_perfect_film": {"cross-section_in_Mb_at_every_0.5_eV_from_528_eV": {"r²SCAN, whole hole": "0.00 0.00 0.00 0.00 0.01 0.02 0.06 0.13 0.29 0.50 0.65 0.71 0.76 0.81 0.86 0.88 0.83 0.89 0.88 0.73 0.71 0.74 0.72 0.67 0.59 0.54 0.51 0.49 0.48 0.45 0.40 0.36 0.33 0.33 0.35 0.37 0.37 0.36 0.36 0.33 0.31", "r²SCAN, half a hole": "0.00 0.00 0.00 0.01 0.02 0.04 0.09 0.18 0.31 0.45 0.55 0.65 0.77 0.83 0.87 0.84 0.90 1.03 0.99 0.90 0.90 0.89 0.86 0.82 0.79 0.73 0.68 0.69 0.67 0.59 0.49 0.41 0.39 0.39 0.42 0.44 0.44 0.43 0.40 0.36 0.36", "LAK, whole hole": "0.00 0.00 0.00 0.00 0.01 0.03 0.06 0.15 0.32 0.51 0.65 0.70 0.75 0.80 0.84 0.83 0.80 0.86 0.83 0.70 0.68 0.71 0.70 0.64 0.57 0.52 0.50 0.48 0.46 0.43 0.38 0.34 0.33 0.33 0.34 0.36 0.36 0.36 0.35 0.32 0.31"}, "peaks_in_eV_(and_Mb)": {"r²SCAN, whole hole": "535.3 (0.89), 536.7 (0.91), 538.6 (0.74), 545.7 (0.37)", "r²SCAN, half a hole": "535.0 (0.87), 536.6 (1.04), 545.7 (0.44)", "LAK, whole hole": "535.2 (0.85), 536.6 (0.87), 538.6 (0.71), 545.7 (0.36)"}, "edge_eV": {"r²SCAN, whole hole": 531.89, "r²SCAN, half a hole": 531.78, "LAK, whole hole": 531.83}, "mean_energy_eV": {"r²SCAN, whole hole": 538.64, "r²SCAN, half a hole": 538.94, "LAK, whole hole": 538.6}}, "absorption_with_the_defect": {"cross-section_in_Mb_at_every_0.5_eV_from_528_eV": {"r²SCAN, whole hole": "0.00 0.00 0.00 0.01 0.02 0.07 0.15 0.22 0.31 0.41 0.45 0.49 0.65 0.85 0.91 0.84 0.88 0.88 0.77 0.72 0.74 0.73 0.68 0.62 0.52 0.50 0.60 0.67 0.61 0.49 0.38 0.32 0.31 0.32 0.35 0.36 0.37 0.40 0.38 0.34 0.32", "r²SCAN, half a hole": "0.00 0.00 0.01 0.04 0.08 0.15 0.22 0.28 0.35 0.40 0.43 0.51 0.68 0.84 0.82 0.82 0.90 0.93 0.90 0.93 0.92 0.88 0.84 0.74 0.64 0.67 0.82 0.87 0.76 0.58 0.45 0.40 0.39 0.40 0.40 0.42 0.47 0.47 0.42 0.39 0.35", "LAK, whole hole": "0.00 0.00 0.00 0.01 0.03 0.08 0.16 0.23 0.32 0.42 0.45 0.51 0.68 0.84 0.85 0.80 0.85 0.85 0.73 0.69 0.72 0.70 0.66 0.60 0.50 0.49 0.59 0.64 0.57 0.47 0.37 0.32 0.30 0.31 0.34 0.35 0.36 0.39 0.37 0.33 0.32"}, "peaks_in_eV_(and_Mb)": {"r²SCAN, whole hole": "534.8 (0.91), 536.3 (0.90), 538.1 (0.75), 541.5 (0.67), 546.6 (0.40)", "r²SCAN, half a hole": "534.6 (0.85), 537.7 (0.94), 541.3 (0.88), 546.2 (0.48)", "LAK, whole hole": "534.7 (0.87), 536.2 (0.87), 538.1 (0.72), 541.4 (0.64), 546.6 (0.39)"}, "edge_eV": {"r²SCAN, whole hole": 531.69, "r²SCAN, half a hole": 531.29, "LAK, whole hole": 531.66}, "mean_energy_eV": {"r²SCAN, whole hole": 538.76, "r²SCAN, half a hole": 538.94, "LAK, whole hole": 538.71}}, "change_from_the_perfect_film_eV": {"edge": {"r²SCAN, whole hole": -0.2, "r²SCAN, half a hole": -0.49, "LAK, whole hole": -0.17}, "mean energy": {"r²SCAN, whole hole": 0.12, "r²SCAN, half a hole": 0.0, "LAK, whole hole": 0.12}}, "run_times": ["r²SCAN ground state, with core levels and field gradients, in VASP, 2 runs (167 to 168 atoms): 541 to 954 s each on 16 vCPUs (AMD EPYC).", "r²SCAN single point with a core hole, and its absorption at that density, in VASP, 2 runs (167 to 168 atoms): 1,827 to 2,764 s each on 16 vCPUs (AMD EPYC).", "r²SCAN single point with half a core hole, and its absorption at that density, in VASP, 2 runs (167 to 168 atoms): 1,540 to 2,591 s each on 16 vCPUs (AMD EPYC).", "LAK single point with a core hole, and its absorption at that density, in VASP, 2 runs (167 to 168 atoms): 2,335 to 2,804 s each on 16 vCPUs (AMD EPYC, Intel Xeon).", "LAK ground state, with core levels and field gradients, in VASP, 2 runs (167 to 168 atoms): 845 to 879 s each on 16 vCPUs (AMD EPYC)."]}